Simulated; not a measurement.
{"formula": "Cs3LiNp3S8", "space_group": "R-3m", "property": "a calculation that gave no result", "of": {"calculation": "an absorption spectrum", "settings": {"gap": "HSE06", "wavelength": 589, "thickness": 500}}, "method": {"name": "an absorption spectrum, for the crystal as relaxed in r²SCAN+rVV10", "program": "dft"}, "notes": ["The remaining notes are on the crystal's structure and ground state.", "A partly filled 5f shell has several states in r²SCAN, and a calculation can end in one that is up to 0.1 eV per atom above the lowest, with another gap and another ranking of the magnetic orders.", "The ground state's moments on neptunium are the spins alone, without the orbital moments that spin–orbit coupling brings. The real moments on neptunium, and their order, may be quite different, or they may vanish.", "With moments on an open 5f shell, the gap in r²SCAN+rVV10 was typically one to two thirds of HSE06's in our tests, both without spin–orbit coupling, which may narrow them.", "r²SCAN+rVV10 can choose the wrong magnetic order, or give one to a crystal that really has none."], "structure": {"cell": {"a": 8.057, "c": 24.097}, "sites": [["Cs", "9d", 0.5, 0, 0.5], ["Li", "3a", 0, 0, 0], ["Np", "9e", 0.5, 0, 0], ["S", "6c", 0, 0, 0.2715], ["S", "18h", 0.1603, 0.8397, 0.6082]], "relaxed_in": "r²SCAN+rVV10", "starting_structure": "a calculated one from the Alexandria database"}, "ground_state": {"method": "r²SCAN+rVV10", "program": "dft", "energy_above_hull_meV_per_atom": 37, "magnetic_order": "antiferromagnetic"}, "notes_on_the_results": {"notes": ["The electrons settled in another state when the spectrum was calculated."]}, "run_times": {"this_calculation": ["r²SCAN+rVV10 single point with independent-particle optics (30 atoms, 48 k-points, 230 empty bands, k·p interpolation between the k-points, spin-polarised): 68 min on 32 vCPUs (Intel Xeon)."]}}